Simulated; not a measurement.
{"series": "The electrons' wind on dissolved In in conductors for wiring", "what_changes": "the conductor, and the jump where it has several", "about": "These values are gathered from the members' own records, and the series may have further members that aren't given here. A pair of members is compared in the methods that have both. The methods disagree on it if two put it in opposite orders, each by more than any stated margin, and it's otherwise too close to tell if one is within that margin. Signs are counted likewise. A percentage is null where the mean size is within the margin. Agreement between methods doesn't show that they're right.", "quantities": [{"quantity": "the wind's coefficient K, in µΩ·cm, for a current along the jump", "methods_and_checks": ["By our own script, with one relaxation time, on Hamiltonians from plane-wave PAW DFT, for a named jump into a vacancy in the bulk. K is the current's work over the whole jump, divided by the jump's length, the charge e and the current density. It's negative where the atom is pushed along the electrons' flow, towards the anode, and K over the metal's resistivity is the wind's part of this jump's effective charge Z*. The field's direct force isn't in it. An element's measured Z* combines all the jumps that carry it through the crystal, and a solute's also has the flow of vacancies around it. This method missed its lab check. Against 14 firmly measured effective charges times resistivities, nearly all in noble or simple metals, the main method had the wrong sign in 1 (sodium, whose cold cell distorted), and erred by a factor of 1.7 on average, with a wrong sign counted as tenfold. Against 14 less certain ones it had the wrong sign in 4, and the factor was 3.3. In transition metals its sign was wrong in 3 of 4. Most measurements include the direct force, and laboratories differ severalfold. We found none for Ru, Mo, Rh, Ir, W or a compound."], "members": [{"member": "In's jump of 2.53 Å along [0 0.5 0.5] in Cu", "r²SCAN": -104.0, "PBEsol": -96.0, "RPBE": -113.0, "LAK": -121.0}, {"member": "In's jump of 2.64 Å along [0.33 0.67 0.5] in Ru", "note": "With its copies this jump leads through the whole crystal. For a current along c, r²SCAN gives 80. For a current across c, r²SCAN gives 52. K's real sign may be the opposite, since this method often had the wrong sign against the few, uncertain measurements in transition metals.", "r²SCAN": 70.0, "PBEsol": 70.0, "RPBE": 72.0, "LAK": 71.0}, {"member": "In's jump of 2.69 Å along [0 0.5 0.5] in Rh", "note": "K's real sign may be the opposite, since this method often had the wrong sign against the few, uncertain measurements in transition metals.", "r²SCAN": 45.0, "PBEsol": 46.0, "RPBE": 47.0, "LAK": 43.0}, {"member": "In's jump of 2.70 Å along [1 1 0] in Ru", "note": "With its copies this jump leads only within layers. K's real sign may be the opposite, since this method often had the wrong sign against the few, uncertain measurements in transition metals.", "r²SCAN": 57.0, "PBEsol": 56.0, "RPBE": 58.0, "LAK": 59.0}, {"member": "In's jump of 2.72 Å along [0 0.5 0.5] in Ir", "note": "K's real sign may be the opposite, since this method often had the wrong sign against the few, uncertain measurements in transition metals.", "r²SCAN": 46.0, "PBEsol": 46.0, "RPBE": 46.0, "LAK": 46.0}, {"member": "In's jump of 2.73 Å along [0.5 0.5 0.5] in Mo", "note": "K's real sign may be the opposite, since this method often had the wrong sign against the few, uncertain measurements in transition metals.", "r²SCAN": 31.0, "PBEsol": 32.0, "RPBE": 33.0, "LAK": 29.0}, {"member": "In's jump of 2.86 Å along [0.5 0.5 0.5] in Ta", "note": "K's real sign may be the opposite, since this method often had the wrong sign against the few, uncertain measurements in transition metals.", "r²SCAN": 82.0, "PBEsol": 87.0, "RPBE": 85.0, "LAK": 62.0}, {"member": "In's jump of 2.74 Å along [0.5 0.5 0.5] in W", "note": "K's real sign may be the opposite, since this method often had the wrong sign against the few, uncertain measurements in transition metals.", "r²SCAN": 16.0, "PBEsol": 23.0, "RPBE": 20.0, "LAK": 7.0}, {"member": "In's jump of 2.83 Å along [0 0.5 0.5] in Al", "r²SCAN": -81.0, "PBEsol": -91.0, "RPBE": -91.0, "LAK": -69.0}, {"member": "In's jump of 2.86 Å along [0.5 0.5 0.5] in Nb", "note": "K's real sign may be the opposite, since this method often had the wrong sign against the few, uncertain measurements in transition metals.", "r²SCAN": 69.0, "PBEsol": 69.0, "RPBE": 73.0, "LAK": 75.0}, {"member": "In's jump of 2.58 Å along [0.5 0.5 0.5] in V"}, {"member": "In's jump of 2.77 Å along [0 0.5 0.5] in Pd"}, {"member": "In's jump of 2.79 Å along [0 0.5 0.5] in Pt"}, {"member": "In's jump of 2.90 Å along [0 0.5 0.5] in Ag", "r²SCAN": -257.0, "PBEsol": -218.0, "RPBE": -279.0, "LAK": -328.0}, {"member": "In's jump of 2.92 Å along [0 0.5 0.5] in Au", "r²SCAN": -134.0, "PBEsol": -114.0, "RPBE": -156.0, "LAK": -186.0}]}]}